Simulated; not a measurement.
{"molecule": "Rh(acac)2", "what": "The cross section and rate for the ionisation of bis(acetylacetonato)rhodium by electrons, with its polarisability, in the gas", "formula": "C10H14O4Rh", "ligands": {"acac": "acetylacetonato"}, "about": "Each species is calculated as one molecule in vacuum, in its lowest form found. Molecules are chosen to fill series, and some have never been made.", "series": ["The ions of M(acac)2, in the gas", "The ions of RhX2, in the gas", "The ions of Rh(acac)ₙ, in the gas"], "method": {"structure": "The lowest form found of the neutral, a doublet, from starts that the learned potential OrbMol-v2 proposed. It was relaxed in ωB97X-D3(BJ), in PySCF.", "cross_section": "The binary-encounter-Bethe (BEB) model of Kim and Rudd (Phys. Rev. A 50, 3954), a formula with no fitted constant, on the binding and kinetic energies of Hartree–Fock orbitals from PySCF 2.15.1. Those are in def2-TZVP. The level with the largest share (77%) of the orbital that ωB97X-D3(BJ)'s ion lacks is moved to ωB97M-V's vertical ionisation energy, as is any that lies above that, and the others keep Hartree–Fock's energies, which are often too deep. The rates depend strongly on those levels, so they're rougher than the peak. It's the total over all the ions that a collision gives, but leaves out excitation followed by autoionisation. Orbitals of like energies are listed together. Atoms beyond Ne have that basis uncontracted, and SBKJC core potentials, after Huo and Kim (Chem. Phys. Lett. 319, 576). Ionisation from those cores is left out.", "on_G₀W₀'s_levels": "The same sum, on ωB97X-D3(BJ)'s orbitals in that basis, with their binding energies from PySCF's G₀W₀ (density-fitted, by analytic continuation), and with no level moved. Each estimates a band of the photoelectron spectrum, without spin–orbit coupling, though beyond about 20 eV a real band often breaks up into satellites. Levels that DFT puts deeper than 40 eV only keep DFT's energies, and are marked so. A level's make-up is Löwdin's, in the free atoms' orbitals. Each spin has levels of its own, which only roughly stand for the ion's multiplets.", "dipole_and_polarisability": "ωB97M-V without its VV10 term, in PySCF, with all electrons in x2c-TZVPPall and diffuse functions. The polarisability is the electronic part alone, from the dipole in small static fields."}, "checks_against_measurements": ["On 1 measured peak cross section of a transition metal's compound, BEB on Hartree–Fock's levels is off by 0.30 Å² (2.0%), but that is too few to judge. BEB on G₀W₀'s levels is off by 9.7%.", "The rates, and the cross sections away from the peak, aren't checked.", "On 23 measured first photoelectron bands of transition metals' compounds (mostly closed shells), G₀W₀ is off by a mean of 0.25 eV (2.6%) and at most 0.7 eV, which passes the limit of 5% that was set beforehand. Their deeper levels aren't checked.", "On 16 measured polarisabilities (of hydrides, halides, three metallocenes and OsO4), ωB97M-V is off by a mean of 0.31 Å³ (3.6%), which passes the limit of 6% that was set beforehand, as do its trends. It had no case like this one, so this counts as unchecked."], "vertical_ionisation_energy_eV": {"ωB97M-V": 7.8, "PBE0-D3(BJ)": 7.38, "r²SCAN-D4": 7.08, "B2GP-PLYP-D3(BJ)": 7.67}, "Hartree–Fock_orbitals_[binding_eV,kinetic_eV,electrons]": [[8.7, 45.6, 2, "moved to the ionisation energy"], [9.1, 36.5, 2], [10.9, 78.9, 2], [11.2, 74.0, 2], [11.3, 59.9, 2], [11.5, 68.5, 1], [11.8, 68.0, 1], [12.1, 75.4, 1], [12.3, 57.8, 4], [13.6, 48.8, 2], [13.6, 54.6, 1], [14.2, 39.0, 2], [14.2, 57.9, 1], [14.5, 46.6, 2], [14.6, 40.6, 2], [14.7, 33.4, 4], [14.8, 47.0, 2], [15.2, 30.1, 4], [15.5, 39.9, 2], [16.0, 30.5, 2], [16.2, 34.8, 2], [16.2, 47.7, 4], [16.6, 33.2, 4], [17.9, 37.1, 3], [18.2, 39.3, 1], [18.4, 49.9, 2], [18.7, 49.6, 2], [19.3, 54.6, 2], [20.5, 52.3, 2], [21.8, 47.2, 4], [25.9, 37.6, 4], [27.4, 40.0, 4], [28.8, 44.6, 4], [37.3, 70.3, 8], [63.3, 65.5, 2], [64.6, 65.3, 2], [65.8, 65.1, 2], [102.1, 43.3, 2], [306.5, 435.9, 20], [559.0, 794.4, 8]], "BEB_cross_section_Å²": {"8 eV": 0.0366, "10 eV": 0.556, "12 eV": 1.39, "15 eV": 3.58, "20 eV": 9.75, "30 eV": 20.0, "50 eV": 29.4, "70 eV": 32.1, "100 eV": 32.1, "200 eV": 26.6, "500 eV": 16.2, "1000 eV": 9.94}, "its_peak": {"eV": 84, "Å²": 32.5}, "BEB_rate_coefficient_for_Maxwellian_electrons_m³_per_s": {"kT = 2 eV": {"value": 8.4e-16, "with_the_methods'_highest_and_lowest_ionisation_energies": [8.4e-16, 1.1e-15]}, "kT = 3 eV": {"value": 5.9e-15, "with_the_methods'_highest_and_lowest_ionisation_energies": [5.9e-15, 6.8e-15]}, "kT = 5 eV": {"value": 3.7e-14, "with_the_methods'_highest_and_lowest_ionisation_energies": [3.7e-14, 4e-14]}, "kT = 10 eV": {"value": 2e-13, "with_the_methods'_highest_and_lowest_ionisation_energies": [2e-13, 2.1e-13]}}, "on_G₀W₀'s_levels": {"G₀W₀_levels_[binding_eV,kinetic_eV,electrons,make-up]": [[7.8, 59.8, 2, "38% C 2p, 36% O 2p"], [8.2, 77.9, 2, "79% Rh 4d"], [8.7, 40.9, 2, "62% C 2p, 33% O 2p"], [8.7, 77.6, 2, "72% Rh 4d"], [9.3, 67.8, 1, "77% Rh 4d"], [9.4, 58.5, 1, "61% Rh 4d, 34% C 2p"], [9.7, 60.9, 1, "65% Rh 4d, 31% C 2p"], [9.7, 63.0, 2, "67% O 2p, 28% C 2p"], [10.6, 61.3, 3, "65% O 2p, 22% C 2p"], [10.8, 60.7, 1, "44% O 2p, 37% C 2p"], [11.6, 55.6, 1, "49% O 2p, 21% C 2p"], [11.9, 58.7, 1, "36% Rh 4d, 33% O 2p"], [12.2, 49.7, 2, "57% O 2p, 29% C 2p"], [12.7, 47.1, 2, "43% O 2p, 26% C 2p"], [13.1, 39.5, 4, "41% C 2p, 30% O 2p"], [13.4, 49.9, 2, "43% C 2p, 33% O 2p"], [13.6, 35.3, 4, "55% C 2p, 32% H 1s"], [14.2, 31.3, 4, "56% C 2p, 34% H 1s"], [14.2, 39.2, 2, "49% C 2p, 25% H 1s"], [14.4, 46.5, 4, "51% C 2p, 35% O 2p"], [15.0, 32.3, 8, "57% C 2p, 21% O 2p"], [16.0, 36.3, 4, "55% C 2p"], [16.4, 50.5, 3, "44% O 2p, 37% C 2p"], [16.6, 50.6, 1, "39% O 2p, 38% C 2p"], [17.0, 55.2, 2, "37% O 2p, 22% C 2p"], [18.0, 52.9, 2, "48% O 2p"], [19.2, 47.7, 4, "38% C 2p, 27% C 2s"], [22.5, 38.6, 4, "44% C 2s, 30% C 2p"], [23.8, 41.1, 4, "48% C 2s, 22% C 2p"], [24.5, 45.5, 4, "54% C 2s, 22% C 2p"], [31.3, 71.0, 8, "57% O 2s"], [56.2, 65.5, 3, "99% Rh 4p", "DFT's"], [57.1, 65.4, 3, "99% Rh 4p", "DFT's"], [90.0, 43.9, 2, "99% Rh 4s", "DFT's"], [280.4, 435.4, 20, "99% C 1s", "DFT's"], [522.9, 793.8, 8, "100% O 1s", "DFT's"]], "BEB_cross_section_Å²": {"8 eV": 0.0248, "10 eV": 0.971, "12 eV": 2.71, "15 eV": 6.33, "20 eV": 14.5, "30 eV": 26.4, "50 eV": 36.6, "70 eV": 39.2, "100 eV": 38.7, "200 eV": 31.5, "500 eV": 18.9, "1000 eV": 11.5}, "its_peak": {"eV": 78, "Å²": 39.3}, "BEB_rate_coefficient_for_Maxwellian_electrons_m³_per_s": {"kT = 2 eV": 1.4e-15, "kT = 3 eV": 9.7e-15, "kT = 5 eV": 5.6e-14, "kT = 10 eV": 2.7e-13}, "agreement": "Its first level, at 7.75 eV, is within 1% of ωB97M-V's vertical ionisation energy without its spin–orbit shift. Its peak is 21% above that on Hartree–Fock's levels, and its rate at kT = 3 eV is 64% above theirs."}, "in_ωB97M-V": {"dipole_moment_D": 0.0, "mean_polarisability_Å³": 26.9}, "atoms_in_ωB97X-D3(BJ)_Å": "Rh 0.000 0.000 0.000; C 1.903 -1.789 -3.400; C 0.808 -1.405 -2.433; O 1.194 -0.681 -1.462; C -0.505 -1.855 -2.662; C -1.621 -1.578 -1.852; C -2.973 -2.134 -2.235; O -1.622 -0.881 -0.788; H 1.532 -2.399 -4.235; H 2.680 -2.348 -2.856; H 2.373 -0.875 -3.792; H -0.673 -2.472 -3.545; H -3.354 -2.751 -1.406; H -3.677 -1.300 -2.371; H -2.935 -2.736 -3.152; C -1.902 1.784 3.404; C -0.808 1.405 2.433; O -1.194 0.680 1.463; C 0.505 1.858 2.661; C 1.621 1.581 1.850; C 2.971 2.143 2.229; O 1.622 0.883 0.787; H -2.702 2.305 2.856; H -2.339 0.866 3.826; H -1.538 2.424 4.218; H 0.672 2.476 3.543; H 3.685 1.313 2.345; H 3.338 2.776 1.407; H 2.937 2.730 3.156", "run_times": ["ωB97X-D3(BJ) relaxations of a neutral species, with its vibrations, and its single points in four functionals and with spin–orbit coupling, and its ions at that structure, its Hartree–Fock orbitals and its dipole in small fields, in PySCF (29 atoms): 7,153 s on 16 vCPUs (AMD EPYC).", "ωB97X-D3(BJ) single points of a neutral and its cation, with the neutral's Hartree–Fock orbitals and G0W0 levels, in PySCF (29 atoms): 1,086 s on 32 vCPUs (Intel Xeon)."]}